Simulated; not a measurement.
{"series": "Capture at the (0/-1) level of O_As in zinc-blende GaAs, alone and with a neighbouring defect", "what_changes": "the neighbour", "about": "These values are gathered from the members' own records, and the series may have further members that aren't given here. A pair of members is compared in the methods that have both. The methods disagree on it if two put it in opposite orders, each by more than any stated margin, and it's otherwise too close to tell if one is within that margin. Signs are counted likewise. A percentage is null where the mean size is within the margin. Agreement between methods doesn't show that they're right.", "quantities": [{"quantity": "the level above the valence band, in eV", "methods_and_checks": ["DFT, in supercells of 120 to 224 sites, with the screened hybrid HSE06, r²SCAN with 1/ε∞ of exact exchange (DD-r²SCAN), the middle-range hybrid HISS and plain r²SCAN. Each has its own band edges and its own curves, along the line between the two charges' minima. A small v is a vacancy. HSE06's levels passed their lab check, missing 55 measured ones, mostly in Si, Ge and GaN, by 0.13 eV on average (10% of the gap), while HISS's and r²SCAN's failed it. HSE06's differences within a host missed by 0.14 eV, nearly their own mean size, its only three in oxides were about 0.4 eV too shallow, and no gate oxide or silicon nitride was checked."], "members": [{"member": "O_As", "note": "0 is never the stable charge. Its own record has further notes.", "HSE06": 0.9, "HISS": 1.15, "r²SCAN": 0.69}, {"member": "O_As–v_As", "note": "-1 is never the stable charge. Its own record has further notes. The search for starts, in HSE06 or r²SCAN, met a state well under its own lowest O_As–v_As(-1), at this charge or another, in which the host had rearranged further or another defect had formed. That state wasn't taken as a start.", "DD-r²SCAN": 1.15, "HISS": 1.45, "r²SCAN": 0.92}, {"member": "O_As–v_Ga", "HISS": 0.37, "r²SCAN": 0.04}, {"member": "N_As–O_As", "note": "0 is never the stable charge. Its own record has further notes.", "HSE06": 0.95, "DD-r²SCAN": 0.99, "HISS": 1.2, "r²SCAN": 0.76}, {"member": "Mg_Ga–O_As", "HSE06": 1.23, "DD-r²SCAN": 1.16, "HISS": 1.43, "r²SCAN": 0.94}, {"member": "Cu_Ga–O_As", "DD-r²SCAN": 0.29, "HISS": 0.27, "r²SCAN": 0.18}, {"member": "Ga_As–O_As", "HSE06": 0.5, "DD-r²SCAN": 0.5, "HISS": 0.61, "r²SCAN": 0.34}, {"member": "As_Ga–O_As", "note": "0 is never the stable charge. Its own record has further notes.", "HSE06": 1.14, "DD-r²SCAN": 1.12, "HISS": 1.28, "r²SCAN": 0.94}]}, {"quantity": "the mean of the two charges' relaxation energies, in eV", "methods_and_checks": ["DFT, in supercells of 120 to 224 sites, with the screened hybrid HSE06, r²SCAN with 1/ε∞ of exact exchange (DD-r²SCAN), the middle-range hybrid HISS and plain r²SCAN. Each has its own band edges and its own curves, along the line between the two charges' minima. A small v is a vacancy. These missed their lab check: 20 in HSE06, mostly in GaN, were too large by 0.17 eV on average (53% of their mean), as an offset and not a factor, though changes within a host were good to 28%."], "members": [{"member": "O_As", "note": "0 is never the stable charge. Its own record has further notes. HSE06's, DD-r²SCAN's, HISS's and r²SCAN's rest on an extended curve."}, {"member": "O_As–v_As", "note": "-1 is never the stable charge. Its own record has further notes."}, {"member": "O_As–v_Ga", "note": "HSE06's, DD-r²SCAN's and r²SCAN's rest on an extended curve."}, {"member": "N_As–O_As", "note": "0 is never the stable charge. Its own record has further notes."}, {"member": "Mg_Ga–O_As", "note": "HSE06's and r²SCAN's rest on an extended curve."}, {"member": "Cu_Ga–O_As"}, {"member": "Ga_As–O_As", "DD-r²SCAN": 0.19, "HISS": 0.24}, {"member": "As_Ga–O_As", "note": "0 is never the stable charge. Its own record has further notes. HSE06's, DD-r²SCAN's, HISS's and r²SCAN's rest on an extended curve."}]}, {"quantity": "the classical barrier to capturing an electron, in eV, where the level is in the gap and the curves give one under 2.5", "methods_and_checks": ["DFT, in supercells of 120 to 224 sites, with the screened hybrid HSE06, r²SCAN with 1/ε∞ of exact exchange (DD-r²SCAN), the middle-range hybrid HISS and plain r²SCAN. Each has its own band edges and its own curves, along the line between the two charges' minima. A small v is a vacancy. These missed their lab check: half of 16 in HSE06 were 0.12 to 2.3 eV where the measured activation energy is under 0.09, so a high one doesn't show that the real capture is slow."], "members": [{"member": "O_As", "note": "0 is never the stable charge. Its own record has further notes.", "HSE06": 0.03, "DD-r²SCAN": 0.05, "HISS": 0.0}, {"member": "O_As–v_As", "note": "-1 is never the stable charge. Its own record has further notes.", "HSE06": 0.03, "DD-r²SCAN": 0.02, "HISS": 0.01, "r²SCAN": 0.06}, {"member": "O_As–v_Ga", "note": "HSE06's, DD-r²SCAN's, HISS's and r²SCAN's rest on an extended curve."}, {"member": "N_As–O_As", "note": "0 is never the stable charge. Its own record has further notes.", "HSE06": 0.0, "DD-r²SCAN": 0.0, "HISS": 0.0, "r²SCAN": 0.02}, {"member": "Mg_Ga–O_As", "DD-r²SCAN": 0.04, "HISS": 0.02}, {"member": "Cu_Ga–O_As"}, {"member": "Ga_As–O_As", "note": "HISS's rests on an extended curve."}, {"member": "As_Ga–O_As", "note": "0 is never the stable charge. Its own record has further notes. HSE06's, DD-r²SCAN's, HISS's and r²SCAN's rest on an extended curve."}]}, {"quantity": "the classical barrier to capturing a hole, in eV, where the level is in the gap and the curves give one under 2.5", "methods_and_checks": ["DFT, in supercells of 120 to 224 sites, with the screened hybrid HSE06, r²SCAN with 1/ε∞ of exact exchange (DD-r²SCAN), the middle-range hybrid HISS and plain r²SCAN. Each has its own band edges and its own curves, along the line between the two charges' minima. A small v is a vacancy. These missed their lab check: half of 16 in HSE06 were 0.12 to 2.3 eV where the measured activation energy is under 0.09, so a high one doesn't show that the real capture is slow."], "members": [{"member": "O_As", "note": "0 is never the stable charge. Its own record has further notes. HSE06's, DD-r²SCAN's, HISS's and r²SCAN's rest on an extended curve.", "HSE06": 0.0, "DD-r²SCAN": 0.0, "HISS": 0.0, "r²SCAN": 0.02}, {"member": "O_As–v_As", "note": "-1 is never the stable charge. Its own record has further notes. HSE06's, DD-r²SCAN's and r²SCAN's rest on an extended curve."}, {"member": "O_As–v_Ga", "note": "HSE06's, DD-r²SCAN's, HISS's and r²SCAN's rest on an extended curve.", "HSE06": 0.0, "DD-r²SCAN": 0.01, "HISS": 0.05, "r²SCAN": 0.0}, {"member": "N_As–O_As", "note": "0 is never the stable charge. Its own record has further notes. HSE06's, DD-r²SCAN's, HISS's and r²SCAN's rest on an extended curve."}, {"member": "Mg_Ga–O_As", "note": "HSE06's is 0.3 to 0.4, by where the extension begins. HISS's and r²SCAN's rest on an extended curve."}, {"member": "Cu_Ga–O_As", "note": "HSE06's, DD-r²SCAN's, HISS's and r²SCAN's rest on an extended curve.", "HSE06": 0.05, "HISS": 0.05, "r²SCAN": 0.06}, {"member": "Ga_As–O_As", "note": "HSE06's, DD-r²SCAN's, HISS's and r²SCAN's rest on an extended curve."}, {"member": "As_Ga–O_As", "note": "0 is never the stable charge. Its own record has further notes. HSE06's is 0.4 to 0.6, by where the extension begins. r²SCAN's rests on an extended curve."}]}]}